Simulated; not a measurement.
{"material": "amorphous Si₂₀Ge₇Se₇₃", "family": "selector and phase-change alloys", "design": {"base": "Se", "second": "Ge", "second_percent": 7, "third": "Si", "third_percent": 20, "fourth": null, "fourth_percent": 0}, "nominal_atomic_percent": {"Ge": 7.0, "Se": 73.0, "Si": 20.0}, "method": "One cell of this glass, which learned potentials quenched from the melt and DFT then relaxed. One cell's values scatter about the glass's. The melts were cooled under a load, which was chosen to bring six trial glasses near their measured densities. So fast a quench leaves more disorder than a real glass has, and the composition may really crystallise or unmix. VASP then calculated the cells in r²SCAN+rVV10 at one k-point, without spin. A cell counts as relaxed if no force is over 0.15 eV/Å. A learned potential proposes how the ions follow a strain or a field, and directions in which it slides are pinned. That can leave one cell's modulus a fifth too high. The moduli are Voigt's averages, an upper bound. Neighbours are counted within 0.4 Å of the sum of their covalent radii but not across four-membered rings, and their means are over the atoms. The mean bond length averages each kind of bond's median. The formation energy is from the elements' crystals and molecules, whose runs had their own cutoff and k-meshes, with no correction. The electrons' responses are plain r²SCAN's. The spectrum is of independent electrons on a finer mesh, with the empty bands raised by HSE06's shift. Tauc's line is fitted where α is 100,000 to 400,000 per cm. The index is at 1550 nm, from that spectrum alone. The index leaves out the defects' absorption, below the Tauc gap or under 0.25 eV in r²SCAN. A nearly gapless cell's index can be a fifth from the others'.", "check_against_measurements": {"summary": "Against measurements on chalcogenide films and glasses, this method's mean error, and its root-mean-square error in a change, were: density 3% low and 4% (32 cases, and 1 with no value); Young's modulus 14% low and 20% (32 cases); index 7% high and 11% (18 cases); dielectric constant κ 4% high and 24% (8 cases, and 2 with no value); Tauc gap 22% low and 29% (27 cases). Over amorphous materials of all sorts, they were 1% high and 2% for 50 bond lengths, and 1% high and 13% for 53 coordination numbers. Between like materials the Tauc gap did no better than predicting no change. There were too few cases to judge dielectric constant κ. No formation energy or thermal conductivity was compared.", "properties": {"density": {"bar": "met", "least_change_taken_as_resolved": "10%"}, "Young's modulus": {"bar": "missed, with an error in a change of 20%, against a bar of 13% and 44% for predicting no change", "least_change_taken_as_resolved": "22%"}, "refractive index": {"bar": "missed, with an error in a change of 11%, against a bar of 3.5% and 22% for predicting no change", "least_change_taken_as_resolved": "13%"}, "mean bond length": {"bar": "missed, with an error in a change of 2.7% among films, against a bar of 2% and 22% for predicting no change", "least_change_taken_as_resolved": "4%"}, "mean coordination number": {"bar": "missed, with an error in a change of 13% (15% among films), against a bar of 10% and 69% for predicting no change", "least_change_taken_as_resolved": "17%"}}, "failed": {"Tauc gap, between like materials": "an error in a change of 29%, against a bar of 9% and 24% for predicting no change"}}, "atoms_in_the_cell": {"Ge": 7, "Se": 73, "Si": 20}, "density_g_per_cm3": 3.521, "youngs_modulus_gpa": 9.383, "mean_coordination": 2.54, "mean_bond_length_angstrom": 2.317, "formation_energy_ev_per_atom": -0.289, "static_dielectric_constant": 5.825, "refractive_index": 2.167, "tauc_gap_ev": 1.828, "bulk_modulus_gpa": 7.982, "shear_modulus_gpa": 3.597, "electronic_dielectric_constant": 4.716, "hse06_gap_between_levels_at_gamma_ev": 2.069, "failures": [], "structure_from_the_learned_potential": {"cubic_cell_side_angstrom": 14.688, "positions_angstrom": {"Ge": [[11.575, 2.196, 13.635], [8.287, 3.764, 11.611], [5.698, 8.849, 9.374], [6.008, 7.74, 6.58], [2.842, 13.706, 2.277], [2.689, 0.444, 8.276], [6.118, 5.92, 11.582]], "Se": [[1.383, 3.186, 14.299], [10.672, 9.58, 6.139], [7.367, 13.364, 0.136], [4.163, 11.257, 4.906], [9.382, 10.511, 2.146], [1.777, 4.833, 7.081], [1.913, 4.031, 3.217], [7.914, 6.36, 6.276], [5.633, 13.319, 7.927], [12.987, 12.477, 10.0], [9.624, 3.579, 7.457], [0.626, 11.016, 12.746], [12.075, 13.375, 6.493], [6.975, 9.675, 7.55], [12.395, 11.411, 3.622], [3.693, 2.159, 9.579], [11.041, 3.873, 5.527], [11.252, 8.965, 8.359], [13.17, 6.182, 12.732], [12.972, 1.152, 0.549], [14.439, 12.445, 1.114], [9.977, 7.438, 13.596], [3.305, 13.075, 0.015], [6.664, 4.284, 9.944], [1.689, 3.027, 10.454], [11.255, 0.849, 9.296], [1.782, 8.556, 1.542], [9.422, 12.216, 8.694], [5.519, 7.012, 0.633], [13.264, 6.794, 6.04], [11.671, 12.169, 13.586], [8.365, 5.181, 2.806], [1.761, 6.643, 0.113], [8.172, 1.406, 11.778], [6.893, 2.796, 4.951], [13.777, 6.265, 2.334], [4.795, 5.536, 4.435], [12.448, 9.3, 11.297], [4.91, 7.9, 4.484], [3.778, 9.476, 13.553], [7.882, 1.902, 1.374], [9.174, 13.024, 5.144], [10.399, 4.624, 10.933], [13.391, 4.134, 8.656], [4.509, 7.092, 8.323], [0.971, 0.522, 2.41], [14.265, 10.414, 6.693], [7.347, 5.014, 13.4], [9.427, 1.345, 7.809], [2.254, 11.761, 3.551], [10.491, 2.163, 4.045], [0.604, 7.672, 3.426], [7.254, 13.531, 3.817], [0.15, 7.664, 9.056], [0.648, 1.207, 7.359], [7.11, 8.021, 11.094], [9.37, 11.853, 11.033], [7.509, 9.976, 13.826], [5.628, 10.561, 2.019], [3.773, 5.953, 11.981], [3.188, 10.493, 6.88], [4.61, 0.429, 3.043], [4.237, 14.631, 6.552], [2.208, 13.118, 9.436], [13.275, 2.667, 12.039], [10.609, 4.089, 14.667], [10.505, 14.099, 2.007], [4.264, 1.988, 1.309], [14.27, 4.218, 3.417], [0.604, 14.496, 12.523], [10.005, 0.535, 13.016], [4.44, 10.632, 10.33], [12.953, 9.073, 0.454]], "Si": [[14.527, 1.624, 13.646], [8.47, 2.963, 3.303], [11.581, 11.421, 11.461], [3.922, 11.926, 8.523], [5.621, 9.248, 0.167], [8.254, 14.425, 1.926], [7.004, 5.062, 4.65], [14.53, 5.859, 7.682], [13.574, 11.049, 14.225], [12.292, 11.166, 5.886], [0.762, 3.239, 8.375], [13.353, 8.506, 7.558], [11.002, 5.513, 12.943], [2.039, 2.387, 1.646], [3.748, 7.219, 13.886], [12.11, 8.139, 13.239], [7.544, 11.266, 1.01], [1.141, 12.864, 14.025], [10.291, 12.243, 3.301], [11.392, 13.376, 8.667]]}}, "structure_relaxed_by_dft": {"cubic_cell_side_angstrom": 14.772, "positions_angstrom": {"Ge": [[11.618, 2.207, 13.849], [8.295, 3.777, 11.674], [5.713, 8.96, 9.387], [6.029, 7.787, 6.6], [2.85, 13.714, 2.262], [2.593, 0.454, 8.333], [6.162, 6.003, 11.57]], "Se": [[1.34, 3.215, 14.518], [10.728, 9.672, 6.168], [7.402, 13.49, 0.141], [4.185, 11.329, 4.897], [9.418, 10.639, 2.116], [1.776, 4.857, 7.196], [1.977, 3.898, 3.367], [7.914, 6.376, 6.332], [5.531, 13.445, 7.85], [13.08, 12.479, 9.994], [9.687, 3.557, 7.515], [0.615, 11.102, 12.782], [12.124, 13.481, 6.499], [7.008, 9.737, 7.547], [12.44, 11.501, 3.623], [3.639, 2.161, 9.629], [11.208, 3.635, 5.716], [11.351, 8.998, 8.358], [13.224, 6.163, 12.805], [13.055, 1.184, 0.67], [14.478, 12.474, 1.093], [10.03, 7.455, 13.549], [3.291, 13.078, 0.002], [6.711, 4.327, 9.965], [1.66, 3.035, 10.549], [11.39, 0.822, 9.42], [1.821, 8.568, 1.521], [9.52, 12.304, 8.717], [5.635, 7.119, 0.565], [13.399, 6.838, 6.033], [11.74, 12.223, 13.6], [8.585, 5.169, 2.928], [1.894, 6.608, 0.152], [8.069, 1.57, 12.574], [6.921, 2.833, 4.974], [13.96, 6.182, 2.363], [4.891, 5.619, 4.302], [12.561, 9.329, 11.33], [4.941, 7.979, 4.498], [3.796, 9.532, 13.598], [7.975, 1.947, 1.41], [9.241, 13.136, 5.144], [10.483, 4.47, 11.024], [13.452, 4.253, 8.773], [4.529, 7.171, 8.369], [0.973, 0.44, 2.405], [14.325, 10.5, 6.653], [7.408, 5.148, 13.401], [9.41, 1.381, 8.203], [2.271, 11.765, 3.539], [10.538, 2.038, 4.124], [0.713, 7.668, 3.412], [7.318, 13.611, 3.814], [0.18, 7.785, 9.046], [0.53, 1.248, 7.486], [7.117, 8.132, 11.112], [9.471, 11.913, 11.049], [7.548, 10.115, 13.851], [5.666, 10.653, 1.979], [3.825, 6.015, 12.026], [3.187, 10.572, 6.867], [4.642, 0.326, 3.023], [4.056, 14.735, 6.527], [2.15, 13.185, 9.474], [13.328, 2.694, 12.243], [10.599, 4.133, 0.0], [10.564, 14.18, 1.956], [4.272, 1.895, 1.305], [14.432, 4.231, 3.579], [0.552, 14.604, 12.663], [10.178, 0.627, 12.789], [4.463, 10.756, 10.329], [13.056, 9.086, 0.373]], "Si": [[14.593, 1.642, 13.833], [8.567, 2.941, 3.38], [11.677, 11.45, 11.477], [3.872, 12.022, 8.52], [5.661, 9.356, 0.106], [8.316, 14.538, 1.933], [7.077, 5.094, 4.654], [14.618, 5.936, 7.735], [13.638, 11.089, 14.256], [12.336, 11.267, 5.89], [0.714, 3.291, 8.488], [13.447, 8.576, 7.528], [11.049, 5.484, 12.998], [2.062, 2.331, 1.717], [3.824, 7.27, 13.944], [12.183, 8.149, 13.255], [7.582, 11.38, 0.974], [1.118, 12.93, 14.106], [10.339, 12.352, 3.292], [11.492, 13.455, 8.693]]}}, "run_times": ["melt and quench on a learned NEP in LAMMPS, and an anneal on PET-MAD-S 1.6, 6 runs (100 atoms): 840 to 1,318 s each on 4 vCPUs (AMD EPYC).", "r²SCAN+rVV10 relaxation in VASP, 6 runs (100 atoms): 326 to 2,002 s each on 16 vCPUs (AMD EPYC, Intel Xeon).", "r²SCAN response to a field in VASP, 4 runs (100 atoms): 1,154 to 2,774 s each on 16 vCPUs (AMD EPYC, Intel Xeon).", "r²SCAN+rVV10 force constants in VASP, 4 runs (100 atoms): 660 to 699 s each on 16 vCPUs (AMD EPYC).", "r²SCAN+rVV10 elastic constants in VASP, 6 runs (100 atoms): 725 to 2,162 s each on 16 vCPUs (AMD EPYC, Intel Xeon).", "HSE06 levels in VASP, 4 runs (100 atoms): 122 to 228 s each on 16 vCPUs (AMD EPYC).", "r²SCAN optical spectrum in VASP, 4 runs (100 atoms): 433 to 1,096 s each on 16 vCPUs (AMD EPYC, Intel Xeon)."]}